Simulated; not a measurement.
{"formula": "FeCrV2O8", "space_group": "C2/m", "property": "dielectric response", "method": {"name": "r²SCAN+U (U = 2.5 eV on Fe, 1 eV on Cr and 1 eV on V) finite displacements for the vibrations and the Born charges, by forces and Berry phases, and HSE06 perturbation theory for the electronic permittivity, at 0 K, in its magnetic order and averaged over that order's domains", "program": "dft", "known_error": "In our tests of this method on magnetic insulators in which HSE06 gave a value, most of them with a U, the electronic permittivity was typically 5% from the measured one (12 crystals, whose mean errors reached 10%), and the static one typically 7% (15, many measured at room temperature, whose mean errors reached 21%)."}, "notes": ["Perturbation theory here doesn't take r²SCAN with spin, so the electronic permittivity is HSE06's, on the same structure.", "The indices and the reflectance, at normal incidence, hold well below the gap and above the vibrations, and the polarisability is by Clausius and Mossotti's relation. A single permittivity is a mean over directions, and the single index and the reflectance follow from the mean electronic permittivity. The principal indices are listed lowest first, and the birefringence is their spread.", "Tensors have x along a and y in the plane of a and b, and a Born tensor is that of the atom at its site's listed position, with a row for each direction of the field. An element's sites are numbered in the structure's order.", "The listed frequencies are harmonic, at Γ and transverse, with each degenerate set given once. Stability away from Γ wasn't calculated.", "The remaining notes are on the crystal's structure and ground state.", "In our tests on oxides, the gap in r²SCAN with a U missed measured ones by 0.5 eV on average, and was about as often too wide as too narrow.", "r²SCAN+U can choose the wrong magnetic order, or give one to a crystal that really has none."], "structure": {"cell": {"a": 9.835, "b": 8.968, "c": 6.816, "beta": 107.23}, "sites": [["Fe", "4g", 0, 0.1866, 0], ["Cr", "4i", 0.2029, 0, 0.3583], ["V", "4h", 0, 0.2523, 0.5], ["V", "4i", 0.2719, 0, 0.8994], ["O", "4i", 0.1415, 0, 0.0428], ["O", "4i", 0.2073, 0, 0.6411], ["O", "8j", 0.0455, 0.1516, 0.3024], ["O", "8j", 0.1364, 0.3429, 0.0251], ["O", "8j", 0.1446, 0.3537, 0.6084]], "relaxed_in": "r²SCAN+U (U = 2.5 eV on Fe, 1 eV on Cr and 1 eV on V)", "starting_structure": "a calculated one from the Open Quantum Materials Database"}, "values": {"static_permittivity": 12.3, "electronic_permittivity": 4.77, "ionic_permittivity": 7.57, "refractive_index": 2.18, "principal_refractive_indices": [2.18, 2.182, 2.19], "birefringence": 0.01, "reflectance_below_the_gap": 0.138, "electronic_polarisability_Å3_per_formula_unit": 19.1, "static_permittivity_tensor": [[12.3, 0, -0.2], [0, 12.8, 0], [-0.2, 0, 11.9]], "electronic_permittivity_tensor": [[4.77, 0, -0.02], [0, 4.76, 0], [-0.02, 0, 4.77]], "born_charges_e": [{"site": "Fe", "mean": 4.67, "tensor": [[4.08, 0, 0.04], [0, 5.16, 0], [0.45, 0, 4.78]]}, {"site": "Cr", "mean": 4.06, "tensor": [[4.45, 0, 0.31], [0, 3.96, 0], [0.18, 0, 3.77]]}, {"site": "V1", "mean": 4.28, "tensor": [[5.09, 0, -0.69], [0, 3.72, 0], [-0.53, 0, 4.04]]}, {"site": "V2", "mean": 4.38, "tensor": [[3.92, 0, -0.09], [0, 4.58, 0], [-0.24, 0, 4.65]]}, {"site": "O1", "mean": -2.75, "tensor": [[-3.29, 0, 0.88], [0, -2.13, 0], [1.05, 0, -2.83]]}, {"site": "O2", "mean": -2.03, "tensor": [[-0.93, 0, -0.03], [0, -0.89, 0], [-0.1, 0, -4.26]]}, {"site": "O3", "mean": -2.52, "tensor": [[-2.26, 1.28, 1.02], [1.12, -2.11, -0.55], [0.59, -0.43, -3.18]]}, {"site": "O4", "mean": -2.04, "tensor": [[-1.84, -1.55, -0.41], [-1.47, -3.31, -0.71], [-0.49, -0.81, -0.97]]}, {"site": "O5", "mean": -1.75, "tensor": [[-2.57, -1.38, -0.83], [-1.35, -1.77, -0.63], [-0.5, -0.39, -0.92]]}], "infrared_active_frequencies_cm-1": [114, 122, 147, 175, 199, 218, 228, 244, 255, 265, 283, 307, 316, 325, 338, 344, 354, 359, 380, 392, 418, 427, 431, 477, 489, 624, 719, 721, 864, 911, 934, 937, 945], "permittivity_that_each_adds": [0.13, 0.03, 0.01, 0.18, 0.41, 0.9, 0.09, 0.35, 0.11, 0.13, 0.05, 0.01, 0.1, 0.59, 0.49, 0.19, 0.3, 0.18, 0.14, 0.38, 0.13, 0.08, 0.0, 0.38, 0.45, 0.83, 0.1, 0.09, 0.17, 0.0, 0.2, 0.32, 0.07], "other_optical_frequencies_cm-1": [75, 103, 113, 120, 137, 140, 167, 172, 196, 201, 210, 239, 279, 292, 329, 339, 340, 354, 356, 366, 379, 394, 411, 413, 418, 447, 464, 504, 664, 669, 762, 826, 868, 900, 928, 958], "highest_polar_longitudinal_frequency_cm-1": 1049}, "ground_state": {"method": "r²SCAN+U", "program": "dft", "energy_above_hull_meV_per_atom": 15, "magnetic_order": "antiferromagnetic"}, "notes_on_the_results": {"notes": ["Of the 7.57 that the ions add to the mean permittivity, 0.90 comes from the vibration at 218 cm⁻¹ (kinetic energy 58% O and 40% Fe) and 0.83 from that at 624 cm⁻¹ (65% O and 34% V). The lowest vibration that adds 0.1 or more is at 114 cm⁻¹ (35% O, 31% V, 22% Fe and 13% Cr), and adds 0.13. The polar vibrations' mean frequency, weighted by what each adds and taken over inverse squares, is 295 cm⁻¹.", "The lowest optical vibration's kinetic energy is 54% O, 21% Fe, 14% Cr and 11% V, and the highest one's 96% O.", "The structure's symmetry forbids piezoelectricity.", "For comparison, the crystal was relaxed again and calculated wholly in PBEsol, with a U of 2.8 eV on Cr, 3.5 eV on Fe and 2.4 eV on V. Its volume there is 0.3% smaller. Its gap on the k-mesh is then 1.53 eV. That gives a mean electronic permittivity of 5.97 and a static one of 13.9, with the lowest vibration at 72 cm⁻¹. That relaxation, and any run in PBEsol with phonons or Berry phases, count in this record's times, but not in its values."]}, "run_times": {"this_property": ["r²SCAN+U finite-difference Γ-point phonons with their ground state (48 atoms, 30 k-points, spin-polarised): 88 min on 16 vCPUs (Intel Xeon).", "r²SCAN+U single point with Berry-phase polarisation, 73 runs (48 atoms, 75 k-points, spin-polarised): 75 s to 5.2 min each on 16 vCPUs, summing to 4.0 h.", "HSE06 single point (48 atoms, 12 k-points, spin-polarised): 2.3 min on 16 vCPUs (Intel Xeon).", "HSE06 DFPT permittivity and Born charges with their ground state (48 atoms, 12 k-points, further k-points of its own for the field's response, spin-polarised): 22 min on 32 vCPUs (Intel Xeon).", "PBEsol+U single point, 2 runs (48 atoms, spin-polarised): 20 s (24 k-points) and 92 s (80 k-points) on 16 vCPUs (Intel Xeon).", "PBEsol+U relaxation (48 atoms, 24 k-points, spin-polarised, 5 steps): 46 s on 16 vCPUs (Intel Xeon).", "PBEsol+U single point with band energies, 2 runs (48 atoms, 80 k-points, spin-polarised): 1.9 min (bands at 47 k-points) and 3.2 min (bands at 105 k-points) on 16 vCPUs (Intel Xeon).", "PBEsol+U DFPT Γ-point phonons, permittivity and Born charges with their ground state (48 atoms, 30 k-points, further k-points of its own for the field's response, spin-polarised): 19 min on 16 vCPUs (Intel Xeon).", "Together these used 107 vCPU-hours."]}}